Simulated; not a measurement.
{"formula": "BiSbTe3", "space_group": "P2/m", "property": "a dopant's or impurity's charge states, levels and formation energy", "of": {"defect": "Be on Sb's site"}, "series": ["Guests on Sb's site in BiSbTe3 (P2/m)", "Be on Sb's site in different crystals"], "results": {"r²SCAN+rVV10": {"method": {"name": "r²SCAN+rVV10 supercell at one k-point, searched from several starting structures in PBEsol, corrected for its size, and set against HSE06's band edges, with the energies of the states that are stable or nearly so from a larger supercell of 100 atoms at four k-points", "program": "VASP 6.6.1 for the supercells and the alignment of the band edges, and our DFT code for the host's permittivities, gap in HSE06 and competing phases, with our own scripts for the search, the relaxations and the size correction", "known_error": "As it's run here, 23 levels of single acceptors were 0.20 eV from measured ones on average, or 48% of their mean depth, and mostly too deep. It gave no value for 1 more, which may be the harder ones. For impurities of all sorts it missed our pass mark in Ge, since it lacked over a fifth of the levels and it often mistook the change from one guest to another: 29 levels were 24% of the gap off on average, and mostly too high. The tests of the method as it's run here weren't blind: the calculation, and our rules for which values count, were refined after results on those cases had been seen, though nothing was fitted to them. With earlier builds and no larger supercell, a blind test missed our pass mark on 15 acceptors, whose depths were 0.20 eV from measured ones on average (75% of the mean depth), and mostly too large. Formation energies were checked only for 8 interstitial 3d metals in Si, and were 0.43 eV (16%) from measured ones on average, and mostly too low.", "formation_energies": "They are VASP's, all raised by 0.01 eV, which is our DFT code's difference from it on single points at a charge of −1, each with its own elements. That is because VASP's PAW files here are lighter."}, "values": {"host_band_gap_in_HSE06_eV": 0.6, "stable_charges": [0, -1], "transition_levels": [{"charges": "0/-1", "rests_on": "a hydrogen-like model with r²SCAN's band mass", "above_valence_band_eV": 0.0, "below_conduction_band_eV": 0.6, "kind": "shallow acceptor"}], "formation_energy_with_fermi_level_at_valence_band_top_eV": {"0": 1.03, "-1": 1.03}, "formation_energy_with_fermi_level_in_mid_gap_eV": 0.73, "growth_for_these_energies": {"favours_the_defect": "most", "chemical_potentials_from_elements_at_0_K_eV": {"Be": -0.92, "Sb": -0.33}, "in_equilibrium_with": ["elemental Te", "solid Sb₂Te₃ from the Materials Project", "solid BeTe from the Materials Project"]}}, "bader_charges": {"method": "Bader's partition of r²SCAN+rVV10's density in our DFT code, on VASP's structures and spins, in units of e. They are usually much smaller than formal charges.", "by_the_cell's_charge": {"−1": {"guest": 1.55, "atom_that_it_replaces": 0.6, "nearest_neighbours": [{"element": "Te", "count": 3, "mean_charge": -0.82, "in_the_perfect_crystal": -0.38}]}}}, "second_code": {"method": "Our DFT code repeated the stable states in r²SCAN+rVV10 as single points on VASP's structures and spins, with its own PAW files and its own energies of the elements. It then searched each for a lower electronic state, with the spin free and the atoms held. The structures, the band edges, any change in a larger supercell and any hydrogen-like estimate are taken from the first calculation, so those aren't checked.", "formation_energy_from_the_elements_in_mid_gap": {"VASP_eV": 0.13, "dft_eV": 0.14, "difference_as_percent": 7.0}, "search_by_charge": {"−1": "It found no state more than 0.05 eV lower."}}}, "HSE06": {"method": {"name": "HSE06 supercell at one k-point, with the atoms relaxed from where r²SCAN+rVV10 left them after a search in PBEsol, and corrected for its size, with r²SCAN+rVV10's changes of energy in a larger supercell of 100 atoms at four k-points", "program": "Our DFT code, after the semilocal runs in VASP 6.6.1, with our own scripts for the search, the relaxations and the size correction", "known_error": "As it's run here, 22 levels of single acceptors were 0.12 eV from measured ones on average, or 29% of their mean depth. It gave no value for 2 more, which may be the harder ones. For impurities of all sorts it missed our pass mark in Ge, since it lacked over a fifth of the levels and it often mistook the change from one guest to another: 30 levels were 24% of the gap off on average, and mostly too high. The tests of the method as it's run here weren't blind: the calculation, and our rules for which values count, were refined after results on those cases had been seen, though nothing was fitted to them."}, "values": {"host_band_gap_eV": 0.63, "stable_charges": [0, -1], "transition_levels": [{"charges": "0/-1", "rests_on": "a hydrogen-like model with r²SCAN's band mass", "above_valence_band_eV": 0.0, "below_conduction_band_eV": 0.63, "kind": "shallow acceptor"}]}}, "DD-RSH-CAM": {"method": {"name": "DD-RSH-CAM supercell at one k-point, with the atoms relaxed from where r²SCAN+rVV10 left them after a search in PBEsol, and corrected for its size, with r²SCAN+rVV10's changes of energy in a larger supercell of 100 atoms at four k-points", "program": "Our DFT code, after the semilocal runs in VASP 6.6.1, with our own scripts for the search, the relaxations and the size correction", "known_error": "As it's run here, 20 levels of single acceptors were 0.53 eV from measured ones on average, or 122% of their mean depth, and mostly too deep. We count that as a miss. It gave no value for 4 more, which may be the harder ones. For impurities of all sorts it missed our pass mark in Ge, since it lacked over a fifth of the levels and it often mistook the change from one guest to another: 30 levels were 23% of the gap off on average, and mostly too high. The tests of the method as it's run here weren't blind: the calculation, and our rules for which values count, were refined after results on those cases had been seen, though nothing was fitted to them."}, "values": {"host_band_gap_eV": 0.47, "stable_charges": [0, -1], "transition_levels": [{"charges": "0/-1", "rests_on": "a hydrogen-like model with r²SCAN's band mass", "above_valence_band_eV": 0.0, "below_conduction_band_eV": 0.47, "kind": "shallow acceptor"}]}}}, "formation_energy_from_the_elements_in_mid_gap": {"about": "The guest comes from its element at 0 K, and any atom that it replaces returns to its own, so no compound limits their chemical potentials. The Fermi level is in the middle of HSE06's gap, and each method has its own lowest charge there. The elements have r²SCAN's structures and magnetic orders in each method, but for weak moments and moves worth under 0.05 eV, and any change that r²SCAN found in a larger supercell is added in each. Unless it's noted otherwise, the r²SCAN and rev-vdW-DF2 values are VASP's, shifted by our DFT code's difference from it on single points in r²SCAN. The HSE06 value comes from the same code and supercells as its levels, with no dispersion forces. The rev-vdW-DF2 value comes from single points in VASP on r²SCAN's structures and spins, at each charge within 0.5 eV of the lowest in r²SCAN. HSE06's and rev-vdW-DF2's formation energies haven't been checked against measurements.", "r²SCAN+rVV10": {"program": "VASP, shifted towards our DFT code", "charge": -1, "energy_eV": 0.14}, "HSE06": {"program": "our DFT code", "charge": -1, "energy_eV": 0.04, "by_charge_with_fermi_level_at_valence_band_top_eV": {"−1": 0.35}}, "rev-vdW-DF2": {"program": "VASP, shifted towards our DFT code", "charge": -1, "energy_eV": 0.33}, "agreement": {"on_the_sign": "too near zero to tell", "spread_eV": 0.29, "spread_as_percent_of_the_mean_size": 171}}, "explaining_quantities": {"about": "These are for the first supercell, and the charges that came out stable, except those whose energy is only an estimate. Each functional relaxes from the last one's structure, and stops once it's predicted to gain under 8 meV more (16 in r²SCAN, after its first step), so distances may be a few hundredths of an Å off its own minimum, or still the last one's. One k-point can split bonds that should be equal, by as much as 6% for a soft centre in a narrow gap, and so a splitting of that size doesn't show a real distortion. A guest's move off its site may be false too. Orbitals are Kohn–Sham ones at the supercell's one k-point, which misses the band edges, and count from that functional's own valence-band top with no correction for the cell's charge, so they aren't transition levels. The nearest atoms needn't all be bonded.", "host_band_edges_on_r²SCAN+rVV10's_structure_with_the_mean_potentials_aligned": {"r²SCAN+rVV10": {"valence_band_top_eV": 0.0, "conduction_band_bottom_eV": 0.44}, "HSE06": {"valence_band_top_eV": -0.16, "conduction_band_bottom_eV": 0.44}}, "host_static_permittivity_in_r²SCAN_principal_values": [27.1, 157.0, 159.9], "r²SCAN+rVV10": {"moments_and_shares": "within VASP's atomic spheres", "nearest_atoms_of_the_replaced_atom_Å": {"Te": [2.98, 3.01, 3.02, 3.19, 3.2, 3.22]}, "by_charge": {"-1": {"no_atom_moved_in_this_functional": true, "nearest_atoms_Å": {"Te": [2.4, 2.4, 2.41, 4.01, 4.04, 4.15]}, "guest_off_its_site_Å": 1.15, "largest_move_of_a_host_atom_Å": 0.2, "the_cell's_moment_μB": 0, "highest_filled_orbital": {"eV": -0.28, "percent_on_the_guest": 1}, "lowest_empty_orbital": {"eV": 0.68, "percent_on_the_guest": 1}}}}, "HSE06": {"moments_and_shares": "Hirshfeld's and Voronoi's, in our DFT code", "nearest_atoms_of_the_replaced_atom_Å": {"Te": [2.96, 2.99, 3.0, 3.18, 3.2, 3.21]}, "by_charge": {"-1": {"nearest_atoms_Å": {"Te": [2.39, 2.39, 2.39, 4.01, 4.05, 4.14]}, "guest_off_its_site_Å": 1.15, "largest_move_of_a_host_atom_Å": 0.19, "the_cell's_moment_μB": 0, "highest_filled_orbital": {"eV": -0.28, "percent_on_the_guest": 1}, "lowest_empty_orbital": {"eV": 0.94, "percent_on_the_guest": 1}}}}, "DD-RSH-CAM": {"moments_and_shares": "Hirshfeld's and Voronoi's, in our DFT code", "nearest_atoms_of_the_replaced_atom_Å": {"Te": [2.97, 3.0, 3.01, 3.19, 3.2, 3.22]}, "by_charge": {"-1": {"nearest_atoms_Å": {"Te": [2.39, 2.4, 2.4, 4.02, 4.05, 4.15]}, "guest_off_its_site_Å": 1.15, "largest_move_of_a_host_atom_Å": 0.19, "the_cell's_moment_μB": 0, "highest_filled_orbital": {"eV": -0.29, "percent_on_the_guest": 2}, "lowest_empty_orbital": {"eV": 0.76, "percent_on_the_guest": 1}}}}}, "structure": {"host": {"relaxed_in": "r²SCAN+rVV10", "relaxed_by": "our DFT code", "cell": {"a": 7.526, "b": 4.339, "c": 10.692, "beta": 103.61}, "sites": [["Bi", "2m", 0.3967, 0, 0.1951], ["Sb", "2n", 0.1013, 0.5, 0.8084], ["Te", "1a", 0, 0, 0], ["Te", "1e", 0.5, 0.5, 0], ["Te", "2m", 0.2064, 0, 0.646], ["Te", "2n", 0.2771, 0.5, 0.3604]], "starting_structure": "an ordered model of a disordered alloy, made by putting other elements into a structure from the Materials Project or the Crystallography Open Database and relaxing it with the learned potential PET-OMat"}, "defect_in_r²SCAN+rVV10": {"supercell_vectors_Å": [[-7.526, 8.678, 0.004], [5.016, 4.339, 10.388], [2.51, 8.678, -10.393]], "the_16_nearest_atoms_from_the_guest_by_charge_Å": {"-1": [["Te", 1.15, 2.05, -0.45], ["Te", 1.17, -2.03, -0.52], ["Te", -2.35, 0.02, -0.57], ["Te", -1.18, -2.15, 3.17], ["Te", -1.17, 2.19, 3.19], ["Te", 2.62, 0.03, 3.22], ["Te", -1.08, -2.16, -3.57], ["Te", 2.53, 0.04, -3.5], ["Te", -1.1, 2.17, -3.58], ["Bi", -3.62, -2.16, 1.16], ["Sb", 0.04, -4.28, 1.13], ["Bi", -3.68, 2.19, 1.14], ["Sb", -0.01, 4.3, 1.17], ["Bi", 3.81, -2.1, 1.13], ["Bi", 3.81, 2.14, 1.15], ["Te", -2.41, -4.31, -0.62]]}}}, "notes": {"on all the methods": ["Charges from +1 to −1 were calculated, in a supercell of 50 atoms whose images lie 11.5 Å apart. There, at one mean-value k-point, away from Γ, VASP relaxed 46 defect structures with PBEsol, and then, with r²SCAN+rVV10, the best at each charge that the defect held. A relaxation stops, often at its first step in the second functional, once it is predicted to gain under 4 meV more in the first or 8 meV in the second (16 after its first step), and that gain is counted. One that runs out of steps may have up to 50 meV left. The size correction (after Kumagai and Oba) uses a static permittivity of 27 to 160 by axis. Across a direct gap of only 0.47 eV that permittivity may be too large, and so the correction too small. It may also be unconverged. Of the structures in PBEsol, 24 began from random distortions, at charges of +1 and −1, and eleven of these came to no usable end. Where PBEsol left other forms near the best there, the lowest few were relaxed in r²SCAN+rVV10 too. Last, one in PBEsol began from the best structure of a nearby charge. That stage found no clearly lower state that is counted.", "Only the nearest neighbours are listed, so longer bonds may be left out.", "Every value leaves out spin–orbit coupling, which in r²SCAN+rVV10 narrows the host's gap by 0.35 eV (78%).", "The host was relaxed with its symmetry kept. On a coarser k-mesh that both codes took, VASP's gap with the supercell's PAW files differs from our DFT code's in HSE06 by −0.069 eV (−11.4%), and in DD-RSH-CAM by −0.055 eV (−11.9%). The conduction-band bottom is set by our DFT code's gap, so depths below it from VASP's cells would change by as much against VASP's own.", "DD-RSH-CAM's share of exact exchange comes from the electronic permittivity in r²SCAN, and wasn't made self-consistent. Fitted to the screening in the random-phase approximation on r²SCAN's bands, its inverse range is 1.17 Å⁻¹.", "Spin–orbit coupling closes the host's gap in r²SCAN, or nearly does, and may invert its bands, so that gap's change may understate how far the edges move.", "The search can still miss a lower structure. In 91 settled defects of a random sample, twelve further random starting structures at each charge that they held lowered the least energy at some Fermi level by over 0.1 eV in 11, in r²SCAN's first supercell. The median of those falls was 0.4 eV (17% of the gap), and the largest 1.9 eV. Counting unstable charges too, 27 of 424 states fell by over 0.1 eV. This record's values include no such further random structures.", "To scale any error here, 0.1 eV is 17% of this crystal's gap in HSE06. The tests and other runs of ours that the methods' notes cite mostly used earlier builds of the programs."], "on r²SCAN+rVV10": ["Aligned by the mean electrostatic potential, HSE06's valence-band top lies 0.16 eV below r²SCAN+rVV10's, and its conduction-band bottom 0.01 eV above r²SCAN+rVV10's, whose gap is 0.44 eV with the supercell's settings. Unless it is said below, a deep level stays put while those edges move, so its depth changes by that edge's shift.", "With r²SCAN+rVV10, VASP also relaxed the states that are stable or nearly so in a larger supercell, of 100 atoms whose images lie 15.1 Å apart, and corrected them likewise. That changed their energies by +0.08 eV at −1. In that cell they and the perfect crystal were last relaxed with four k-points in place of one, which by itself changed their energies by up to 0.01 eV. The results include those changes, while the structures are the first cell's. Any other charge takes the change of the nearest one that was repeated. Counting from the valence-band top, the first cell alone gave (0/−1) shallow, under 0.01 eV from the valence-band top by a hydrogen-like model.", "The level (0/−1) is shallow: no deeper state of its hole was found by a search that began in PBEsol, and a hydrogen-like model with a calculated band mass of 0.17 free-electron masses binds it by under 0.01 eV. No positive state was found to be stable in the gap (though the crossing (+1/−1) lies only 0.22 eV inside the valence band).", "At a charge of −1, it has 3 Te at 2.40 Å, where Sb had 6 Te at 2.99 to 3.21 Å (of which 3 Te are now 4.01 to 4.15 Å away), and lies 1.1 Å off the site.", "At a charge of +1 it or the atoms near it can rearrange, but the best such structure that was found misses being stable by 0.44 eV where it comes nearest: it has 4 Te at 2.45 to 2.50 Å, where Sb had 6 Te at 2.99 to 3.21 Å (of which 2 Te are now 3.80 to 3.99 Å away), and lies 0.9 Å off the site, and one Te atom has moved 1.6 Å towards the defect's site, and two Te have formed a bond of 2.82 Å.", "These energies put the crystal 2 meV per atom above its competing phases of other formulas, which is within the functional's error, so it is taken as level with them, which narrows the chemical potentials' range or fixes them.", "The chemical potentials rest on energies at 0 K in r²SCAN+rVV10, by our DFT code, of the elements, the host and any competing phases, each relaxed within its symmetry and searched for lower magnetic states in small cells. Those phases were picked from lists of known and predicted crystals by earlier calculations and learned potentials' estimates, so one may have been missed. Unmeasured cells that seem to be only the host with a little of the guest weren't counted."], "on HSE06": ["Our DFT code then relaxed the perfect cell and three of the defect's structures in HSE06, on the same lattice but without dispersion forces. The perfect cell's atoms moved by up to 0.05 Å, which gained 0.05 eV, and the defect's structures were given the same moves beforehand. The valence-band top and the gap of 0.63 eV are HSE06's by our DFT code for the crystal's own cell, whose atoms were relaxed likewise, but on a k-mesh and with its symmetry kept. That widened the gap by 0.03 eV.", "At each structure's end our DFT code searched for a lower electronic state, with the net spin free. The atoms were held in that search, so it can miss a state that is lower only once they have moved. For the states that count it found none more than 0.03 eV lower.", "With r²SCAN+rVV10, VASP also relaxed the states that are stable or nearly so in a larger supercell, of 100 atoms whose images lie 15.1 Å apart, and corrected them likewise. That changed their energies by +0.08 eV at −1. In that cell they and the perfect crystal were last relaxed with four k-points in place of one, which by itself changed their energies by up to 0.01 eV. HSE06 wasn't run in that cell, and its energies at those charges are given the same changes. Any other charge takes the change of the nearest one that was repeated.", "As the Fermi level rises through the gap, the defect's charge goes from 0 to −1. (0/−1) is shallow: no deeper state of its hole was found, and a hydrogen-like model with a calculated band mass of 0.17 free-electron masses binds it by under 0.01 eV. No positive state was found to be stable in the gap (though the crossing (+1/−1) lies only 0.09 eV inside the valence band).", "Counting from the valence-band top, the study from r²SCAN+rVV10's energies, in HSE06's gap of 0.60 eV on r²SCAN's structure, has (0/−1) shallow, under 0.01 eV from the valence-band top by a hydrogen-like model.", "At a charge of −1, it has 3 Te at 2.39 Å, where Sb had 6 Te at 2.96 to 3.20 Å (of which 3 Te are now 4.01 to 4.14 Å away), and lies 1.2 Å off the site.", "At a charge of +1 it can rearrange, but the best such structure that was found misses being stable by 0.19 eV where it comes nearest: it has 4 Te at 2.44 to 2.49 Å, where Sb had 6 Te at 2.96 to 3.20 Å (of which 2 Te are now 3.82 to 3.98 Å away), and lies 0.9 Å off the site, and one Te atom has moved 1.7 Å towards the defect's site, and two Te have formed a bond of 2.77 Å.", "In HSE06 some of the charge is in a band at a charge of 0, so that state is left out.", "The defect's own relaxation in HSE06 gained 0.05 eV at +1 and 0.02 eV at −1.", "These further numbers aren't settled. A state at a charge of 0 isn't counted, since some of the charge is in a band. If it is counted, then by HSE06's own states, at +1, 0 and −1, (0/−1) lies 0.17 eV inside the valence band. The energy of so spread a hole depends on the cell. At its one k-point, the perfect crystal's highest filled level lies 0.21 eV below the valence-band top, and the hole gains up to 0.08 eV by exchange with itself.", "A shallow level's depth isn't the hybrid's own, since the model takes the mass and permittivity that the study in r²SCAN used."], "on DD-RSH-CAM": ["Our DFT code then relaxed the perfect cell and three of the defect's structures in DD-RSH-CAM, on the same lattice but without dispersion forces. The perfect cell's atoms moved by up to 0.02 Å, which gained 0.00 eV, and the defect's structures were given the same moves beforehand. The valence-band top and the gap of 0.47 eV are DD-RSH-CAM's by our DFT code for the crystal's own cell, whose atoms were relaxed likewise, but on a k-mesh and with its symmetry kept. That widened the gap by 0.01 eV. DD-RSH-CAM's share of exact exchange falls from 100% at short range to 3% at long range, which is the inverse of the crystal's electronic permittivity, and is half way between at 0.4 Å.", "At each structure's end our DFT code searched for a lower electronic state, with the net spin free. The atoms were held in that search, so it can miss a state that is lower only once they have moved. For the states that count it found none more than 0.03 eV lower.", "With r²SCAN+rVV10, VASP also relaxed the states that are stable or nearly so in a larger supercell, of 100 atoms whose images lie 15.1 Å apart, and corrected them likewise. That changed their energies by +0.08 eV at −1. In that cell they and the perfect crystal were last relaxed with four k-points in place of one, which by itself changed their energies by up to 0.01 eV. DD-RSH-CAM wasn't run in that cell, and its energies at those charges are given the same changes. Any other charge takes the change of the nearest one that was repeated.", "As the Fermi level rises through the gap, the defect's charge goes from 0 to −1. (0/−1) is shallow: no deeper state of its hole was found, and a hydrogen-like model with a calculated band mass of 0.17 free-electron masses binds it by under 0.01 eV. No positive state was found to be stable in the gap (though the crossing (+1/−1) lies only 0.23 eV inside the valence band).", "Counting from the valence-band top, the study from r²SCAN+rVV10's energies, in HSE06's gap of 0.6 eV, has (0/−1) shallow, under 0.01 eV from the valence-band top by a hydrogen-like model.", "At a charge of −1, it has 3 Te at 2.40 Å, where Sb had 6 Te at 2.98 to 3.21 Å (of which 3 Te are now 4.02 to 4.15 Å away), and lies 1.2 Å off the site.", "At a charge of +1 it can rearrange, but the best such structure that was found misses being stable by 0.46 eV where it comes nearest: it has 4 Te at 2.45 to 2.50 Å, where Sb had 6 Te at 2.98 to 3.21 Å (of which 2 Te are now 3.82 to 3.97 Å away), and lies 0.9 Å off the site, and one Te atom has moved 1.7 Å towards the defect's site, and two Te have formed a bond of 2.79 Å.", "In DD-RSH-CAM some of the charge is in a band at a charge of 0, so that state is left out.", "The defect's own relaxation in DD-RSH-CAM gained 0.02 eV at +1 and 0.01 eV at −1.", "These further numbers aren't settled. A state at a charge of 0 isn't counted, since some of the charge is in a band. If it is counted, then by DD-RSH-CAM's own states, at +1, 0 and −1, (0/−1) lies 0.20 eV inside the valence band. The energy of so spread a hole depends on the cell. At its one k-point, the perfect crystal's highest filled level lies 0.23 eV below the valence-band top, and the hole gains up to 0.06 eV by exchange with itself.", "A shallow level's depth isn't the hybrid's own, since the model takes the mass and permittivity that the study in r²SCAN used."]}, "run_times": ["HSE06 single point, with a search for lower states, in our DFT code (50 atoms): 13 s on one H100.", "HSE06 relaxation, with a search for lower states, in our DFT code, 4 runs (50 atoms): 161 to 776 s each on 8 vCPUs (AMD EPYC, Intel Xeon).", "HSE06 band edges of the host in our DFT code (10 atoms): 12 s on 16 vCPUs (AMD EPYC).", "HSE06 relaxation of the host's own cell in our DFT code (10 atoms): 47 s on 8 vCPUs (AMD EPYC).", "HSE06 band edges of the host in our DFT code (10 atoms): 24 s on 8 vCPUs (AMD EPYC).", "DD-RSH-CAM single point, with a search for lower states, in our DFT code (50 atoms): 219 s on 8 vCPUs (AMD EPYC).", "DD-RSH-CAM relaxation, with a search for lower states, in our DFT code, 4 runs (50 atoms): 155 to 449 s each on 8 vCPUs (AMD EPYC).", "DD-RSH-CAM band edges of the host in our DFT code (10 atoms): 14 s on 16 vCPUs (AMD EPYC).", "DD-RSH-CAM relaxation of the host's own cell in our DFT code (10 atoms): 58 s on 8 vCPUs (AMD EPYC).", "DD-RSH-CAM band edges of the host in our DFT code (10 atoms): 74 s on 8 vCPUs (Intel Xeon).", "HSE06 single point of a reference in our DFT code, 2 runs (2 atoms): 12 to 18 s each on 8 vCPUs (AMD EPYC).", "r²SCAN+rVV10 single point, with a search for lower states, in our DFT code, 2 runs (50 atoms): 54 to 138 s each on 8 vCPUs (AMD EPYC, Intel Xeon).", "r²SCAN+rVV10 single point of a reference in our DFT code, 2 runs (2 atoms): 4 to 6 s each on 8 vCPUs (Intel Xeon)."]}